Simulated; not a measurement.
{"fragment": "BO", "formula": "BO", "face": "γ-TiAl(110)", "about": "Part of a survey of atoms and small clusters of C, B, Si and P, some with N or O, which a precursor or co-reactant might leave in the thermal atomic layer deposition of TiAl on itself. The slab was cut from the crystal at rev-vdW-DF2's lattice (a = 2.808, c = 4.064 Å), and is 8.4 Å thick, with its lowest 57% of atoms held and Al outermost. Its indices are those of the usual four-atom cell, whose a is √2 times that one. In rev-vdW-DF2 it had the lowest surface energy, by only 1 to 3%, of 8 endings of 5 low-index faces that aren't polar, each in its smallest cell, at chemical potentials midway between those of the film's equilibria with its two neighbouring solids. In rev-vdW-DF2's tests of this slab with Cl, CO and an adatom, a finer k-mesh than the energies' moved an energy of adsorption by up to 0.02 eV (1.3%), a wider cell (where the site was the same) by 0.02 eV (1.4%), and more held layers by 0.09 eV (6.0%), where the percentages are of those energies' mean size. The film is taken to be this form of the crystal, though it may grow in another, or be amorphous. The clean slab has no moment in rev-vdW-DF2, but r²SCAN+rVV10 has a magnetic state that is 5 meV an atom lower, which isn't used.", "method": "Plane-wave PAW DFT. rev-vdW-DF2 made the structures and vibrations, from starts that learned potentials proposed, and r²SCAN+rVV10, optB88-vdW and RPBE are single points on those structures. optB88-vdW is close kin to rev-vdW-DF2, so their agreement shows little, and RPBE has no dispersion, so it binds large fragments too weakly. A star marks what is adsorbed. Each fragment is alone in its cell on a clean face, where a film that grows is crowded and rough. Energies are electronic, with no zero-point energy unless they say so. The slab is Al48Ti36, with its lowest 48 atoms held, in a cell of 1.37 nm² by 22.5 Å, with a dipole correction. Its k-mesh is 2×2 shifted for structures and 3×3 for energies, which are extrapolated from a Gaussian smearing of 0.2 eV. Each energy had a search for lower electronic states. rev-vdW-DF2's also tested for a magnet, and the other methods have spin only where it found one. Free molecules and solids were relaxed in rev-vdW-DF2 too, in cells and meshes of their own, and each method has one cutoff for them and the slab. Atoms count as bonded within 1.22 times the sum of their covalent radii plus 0.1 Å, and hollows of different stacking aren't told apart. Wavenumbers are with the slab held still, so by the reduced mass the stretch of a bond to one of its atoms is too low, by up to about half where that atom is much the lighter.", "search": "The learned potential PET-MAD relaxed 40 starts, which were made by docking it at random sites. It then tried 16 changes to the lowest. Another learned potential relaxed 48 more starts. DFT relaxed 3 of the proposed structures.", "known_errors": ["Against 9 binding energies of H, O and small molecules on Ru, Rh and Ir, derived from measurements, the mean absolute error was 0.33 eV (29% of the mean size) in rev-vdW-DF2, 0.49 (43%) in r²SCAN+rVV10, 0.33 (29%) in optB88-vdW and 0.29 (25%) in RPBE. In rev-vdW-DF2, all of them were too strong. RPBE's error is mostly that of NH₃ and two alkanes, which it binds too weakly or not at all. In rev-vdW-DF2, 7 differences between them of over 0.2 eV (0.61 on average) were 25% off, and 100% had the right sign. So rev-vdW-DF2 missed our pass mark (0.2 eV and 25%, with differences under 50% off and 85% right in sign). Trends between faces are barely tested. No measured case had a halogen, a precursor or a large ligand, or was on Mo or a compound.", "No measured case had B, Si, P, a bare cluster or a C–C scission, and the error in an energy of formation grows with each atom.", "A random 75 early fragments were searched again, about three times as hard and from another seed. In rev-vdW-DF2 that found a state over 0.1 eV lower (3% of a mean formation energy) in 6 of them, by at most 0.8 eV. The larger ones among them had had about 50 to 65 starts on PET-MAD, where later ones have 112."], "formation_energy_eV": {"reaction": "BH3(g) + H2O(g) → BO* + 2.5 H2(g)", "rev-vdW-DF2": -2.19, "r²SCAN+rVV10": -2.16, "optB88-vdW": -2.2, "RPBE": -1.68, "range": "0.52 eV, 25% of their mean size (0.04 eV without RPBE)", "signs": "agree"}, "in_rev-vdW-DF2": {"bonded": "B to 2 Al and 2 Ti; O to 1 Al", "bonds_to_the_slab_Å": {"B1–Al(s)": [2.2, 2.32], "B1–Ti(s)": [2.2, 2.5], "O2–Al(s)": [1.9]}, "own_bonds_Å": {"B1–O2": 1.32}, "bader_charge_e": -1.74, "bader_charges_e": {"B1": -0.13, "O2": -1.61}, "work_function_eV": {"clean": 4.29, "with_it": 4.45}, "d_band_centre_of_the_bonded_atoms_when_clean_eV": 1.13, "largest_move_of_a_slab_atom_Å": 0.31, "poses_and_their_eV_above_it_on_the_structures_mesh": [["B to 2 Al and 2 Ti; O to 1 Al", 0.0], ["B to 2 Al and 2 Ti; O to 2 Al and 1 Ti", 0.19]], "structure_Å": "B1 0.00 0.00 0.57; O2 0.79 0.43 1.53; Ti(s) -0.12 -1.10 -1.33; Ti(s) -0.10 1.66 -1.30; Al(s) 2.15 0.28 0.21; Al(s) -2.23 0.27 0.03"}, "run_times": ["a search for a fragment's poses with the learned potential PET-MAD (86 atoms): 125 s on 16 vCPUs (AMD EPYC).", "relaxations with a learned potential, and not DFT (86 atoms): 5 s on one shared H100.", "rev-vdW-DF2 relaxation of a slab, 4 runs (84 to 86 atoms): 24 to 126 s each on 16 vCPUs (AMD EPYC).", "rev-vdW-DF2 single point on a slab, with a search for lower electronic states, 3 runs (84 to 86 atoms): 16 to 371 s each on 16 vCPUs (AMD EPYC, Intel Xeon).", "r²SCAN+rVV10 single point on a slab, with a search for lower electronic states, 2 runs (84 to 86 atoms): 80 to 106 s each on 16 vCPUs (AMD EPYC).", "optB88-vdW single point on a slab, with a search for lower electronic states, 2 runs (84 to 86 atoms): 35 to 104 s each on 16 vCPUs (AMD EPYC, Intel Xeon).", "RPBE single point on a slab, with a search for lower electronic states, 2 runs (84 to 86 atoms): 23 to 32 s each on 16 vCPUs (AMD EPYC).", "rev-vdW-DF2 force constants of an adsorbate by finite differences in the DFT code (86 atoms): 532 s on 16 vCPUs (Intel Xeon)."]}